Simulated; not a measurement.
{"formula": "CeInOS2", "space_group": "P4/nmm", "property": "band gap", "method": {"name": "HSE06, without phonons or spin–orbit coupling", "program": "dft", "known_error": "In our tests HSE06 left no gap in two magnets that are measured to have one of about 1 eV or more."}, "notes": ["The calculation keeps the crystal's symmetry, so it could miss a gap that needs orbitals or charges to order, or atoms to pair.", "The remaining notes are on the crystal's structure and ground state.", "r²SCAN leaves the 4f electron of trivalent Ce at the Fermi level, which can make an insulator a metal. A partly filled 4f shell has several states in r²SCAN, and a calculation can end in one that is up to 0.1 eV per atom above the lowest.", "r²SCAN can give a metal moments that are too large, or that the real one lacks, and can choose the wrong order."], "caution": "The crystal's structure or ground state is in some doubt; see the notes after the results.", "values": {"band_gap_eV": 0.0, "sizes_of_the_largest_moments_within_atomic_spheres_μB": {"Ce": 0.84}}, "structure": {"origin_choice": 2, "cell": {"a": 3.913, "c": 13.024}, "sites": [["Ce", "2c", 0.25, 0.25, 0.0978], ["In", "2c", 0.25, 0.25, 0.6086], ["O", "2a", 0.75, 0.25, 0], ["S", "2c", 0.25, 0.25, 0.4045], ["S", "2c", 0.25, 0.25, 0.7982]], "relaxed_in": "r²SCAN", "starting_structure": "a calculated one from the Alexandria database"}, "ground_state": {"method": "r²SCAN", "program": "dft", "energy_above_hull_meV_per_atom": 1, "band_gap_eV": 0.0, "magnetic_order": "ferromagnetic", "kind_of_order_is_decided_in_this_method": false}, "notes_on_the_results": {"notes": ["It isn't counted as a half-metal in HSE06: the majority spin has a gap of 0.05 eV, but the Fermi level lies at or beyond its lower edge.", "The remaining notes are on the crystal's structure and ground state.", "The magnetic order is undecided, since the lowest states are too close to rank with confidence.", "A distortion to a lower symmetry shifts atoms by up to 0.02 Å, which is averaged out in the structure that is given."]}, "run_times": {"this_property": ["HSE06 single point with band energies, 2 runs (10 atoms, 98 k-points, bands at 12 k-points, spin-polarised): 14 to 22 min each on 16 vCPUs.", "PBEsol+U single point, 3 runs (10 atoms, 12 k-points, spin-polarised): 8 s to 2.1 min each on 4 vCPUs (Intel Xeon), summing to 2.4 min.", "PBEsol+U search for the lowest filling of the orbitals (10 atoms, 12 k-points, spin-polarised, light settings): 18 s on 4 vCPUs (Intel Xeon).", "Together these used 9.7 vCPU-hours."]}}